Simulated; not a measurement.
{"formula": "Au2S", "space_group": "Pn-3m", "property": "electronic permittivity and Born charges", "method": {"name": "HSE06 perturbation theory, with the ions held, on the structure from r²SCAN", "program": "dft", "known_error": "In our tests of HSE06 on 19 crystals without moments, the electronic permittivity was typically 2% from the measured one, and at worst 35% too low."}, "notes": ["The indices and the reflectance, at normal incidence, hold well below the gap and above the vibrations, and the polarisability is by Clausius and Mossotti's relation.", "Tensors have x along a and y in the plane of a and b, and a Born tensor is that of the atom at its site's listed position, with a row for each direction of the field.", "The structure's stability wasn't tested in HSE06.", "The values leave out spin–orbit coupling.", "The remaining notes are on the crystal's structure and ground state.", "The gap in r²SCAN is typically 20 to 30% too narrow, by our tests.", "With spin–orbit coupling a gap in r²SCAN is usually too narrow, so it needn't be nearer the real one than the gap without."], "caution": "The crystal's structure or ground state is in some doubt; see the notes after the results.", "values": {"electronic_permittivity": 6.14, "refractive_index": 2.48, "principal_refractive_indices": [2.479, 2.479, 2.479], "birefringence": 0.0, "reflectance_below_the_gap": 0.181, "electronic_polarisability_Å3_per_formula_unit": 11.1, "electronic_permittivity_tensor": [[6.14, 0, 0], [0, 6.14, 0], [0, 0, 6.14]], "born_charges_e": [{"site": "Au", "mean": 0.13, "tensor": [[0.13, 0.32, 0.32], [0.32, 0.13, 0.32], [0.32, 0.32, 0.13]]}, {"site": "S", "mean": -0.26}]}, "structure": {"origin_choice": 2, "cell": {"a": 5.279}, "sites": [["Au", "4b", 0, 0, 0], ["S", "2a", 0.25, 0.25, 0.25]], "relaxed_in": "r²SCAN", "starting_structure": "a measured one from the Crystallography Open Database"}, "ground_state": {"method": "r²SCAN", "program": "dft", "energy_above_hull_meV_per_atom": 0, "magnetic_order": "none"}, "notes_on_the_results": {"notes": ["The remaining notes are on the crystal's structure and ground state.", "Its volume ends 16% larger than in the measured structure from which it began, which is beyond the usual error."]}, "run_times": {"this_property": ["HSE06 single point (6 atoms, 32 k-points): 7 s on 16 vCPUs (AMD EPYC).", "HSE06 DFPT permittivity and Born charges with their ground state (6 atoms, 32 k-points, 144-point k-mesh for the field's response in a reduced basis, 3×3×3 k-mesh for the exact exchange in that response): 3.6 min on 16 vCPUs (AMD EPYC).", "Together these used 59 vCPU-minutes."]}}